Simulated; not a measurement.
{"formula": "Ge3Si13", "space_group": "P1", "property": "vacancy", "of": {"defect": "Ge vacancy", "site": ["Ge", "1a", 0.8728, 0.6735, 0.3581], "ends_as": "Si on Ge's site beside a vacancy of Si", "charge": 0}, "method": {"name": "r²SCAN supercell, relaxed in a fixed cell", "program": "dft", "known_error": "In 25 pure metals the vacancy's energy was 0.3 eV from the measured one on average and up to 1.1 eV off, and five vacancies other than O's in compounds with a gap were 0.2 to 1.1 eV too low; no alloy or metallic compound was checked, and of magnetic compounds only two oxides, whose O vacancies were 0.3 and 0.9 eV too high."}, "notes": ["It is in a supercell of 64 atoms that repeats every 10.3 Å.", "Only the neutral defect was calculated, though in a crystal with a gap a charged one may cost less.", "An element's sites are numbered in the order in which the structure lists them."], "caution": "Some of these results are doubtful; see the notes after them.", "values": {"formation_energy_with_its_atom_put_in_its_element_eV": 3.81, "the_same_with_no_atom_moved_eV": 4.22, "element_as": "Ge (space group Fd-3m)", "change_of_net_moment_muB": 0.1}, "structure": {"cell": {"a": 6.714, "b": 10.254, "c": 10.255, "alpha": 81.78, "beta": 70.9, "gamma": 83.74}, "sites": [["Ge", "1a", 0, 0, 0], ["Ge", "1a", 0.0008, 0.3736, 0.8759], ["Ge", "1a", 0.3724, 0.6059, 0.046], ["Ge", "1a", 0.5001, 0.8155, 0.062], ["Ge", "1a", 0.8728, 0.6735, 0.3581], ["Ge", "1a", 0.8739, 0.5506, 0.7305], ["Si", "1a", 0.0004, 0.2499, 0.2506], ["Si", "1a", -0.0003, 0.8787, 0.3754], ["Si", "1a", 0.0002, 0.755, 0.7478], ["Si", "1a", 0.0025, 0.498, 0.4966], ["Si", "1a", 0.3723, 0.8614, 0.2995], ["Si", "1a", 0.3725, 0.7369, 0.6708], ["Si", "1a", 0.3736, 0.1109, 0.5464], ["Si", "1a", 0.3746, 0.2329, 0.1717], ["Si", "1a", 0.3747, 0.4839, 0.4215], ["Si", "1a", 0.378, 0.9884, 0.9176], ["Si", "1a", 0.3794, 0.3597, 0.7941], ["Si", "1a", 0.4931, 0.6882, 0.4384], ["Si", "1a", 0.4962, 0.5636, 0.8082], ["Si", "1a", 0.499, 0.0631, 0.3134], ["Si", "1a", 0.5004, 0.1896, 0.9363], ["Si", "1a", 0.5008, 0.3127, 0.5613], ["Si", "1a", 0.5001, 0.4338, 0.1894], ["Si", "1a", 0.5002, 0.9393, 0.6854], ["Si", "1a", 0.8718, 0.1713, 0.857], ["Si", "1a", 0.8725, 0.0487, 0.2369], ["Si", "1a", 0.8722, 0.4203, 0.1126], ["Si", "1a", 0.8748, 0.2968, 0.4835], ["Si", "1a", 0.8739, 0.9249, 0.6084], ["Si", "1a", 0.8776, 0.7947, 0.982], ["Si", "1a", 0.9948, 0.6234, 0.1228], ["Si", "1a", 0.9994, 0.1264, 0.6239]], "relaxed_in": "r²SCAN", "starting_structure": "a calculated one from the Open Quantum Materials Database"}, "ground_state": {"method": "r²SCAN", "program": "dft", "energy_above_hull_meV_per_atom": 5, "magnetic_order": "none"}, "notes_on_the_results": {"notes": ["Of the sites that DFT relaxed, the cheapest is Ge5.", "Relaxing moves the nearest atoms: 4 Si by 0.06 to 2.27 Å inwards. One Si atom moves into the empty site and leaves its own, so the defect is an antisite beside a vacancy of Si. The distances that shorten by 0.4 Å or more, to under 3.6 Å, are 3 Si–Si from 3.91 to 2.36 Å and 1 Ge–Si from 3.86 to 3.01 Å.", "Some of its spins oppose each other, with up to 0.2 μB on one atom. The crystal's gap in r²SCAN is 0.75 eV, and the vacancy leaves 2.0 empty states in it, about 0.5 eV above the valence band (from −0.4 to 0.7 eV in this cell). Its filled levels lie in the valence band or near it, so any electrons that it frees lie that low, which doesn't rule out a deep donor.", "A learned potential (PET-OMat) gave DFT its first guesses. It also pushed the atoms around this vacancy to look for other minima, and the lowest that it reached in that way led DFT to the form that counts. Such a search can miss a still lower one. Also relaxed: Ge1 from a pushed guess, 0.02 eV higher (its largest move is Si's 2.17 Å and its shortest new contact is Si–Si at 2.36 Å); Ge3 from the undistorted crystal, 0.05 eV higher (its largest move is Si's 0.54 Å and its shortest new contact is Si–Si at 2.97 Å); Ge4, 0.05 eV higher (its largest move is Si's 0.49 Å and its shortest new contact is Si–Si at 2.94 Å); Ge6 from the undistorted crystal, 0.06 eV higher; Ge2, 0.10 eV higher; Ge3 from its first guess, 0.19 eV higher; Ge6 from its first guess, 0.15 eV higher; Ge1 from its first guess, 0.21 eV higher; Ge5 from its first guess, 0.23 eV higher; Ge1 from the undistorted crystal, 0.27 eV higher.", "The crystal lies above a mixture that has elemental Ge, so Ge's chemical potential in it may be above the element's, which would raise the energy by as much.", "The remaining notes are on the crystal's structure and ground state.", "At its size, the gap in r²SCAN is typically 20 to 40% too narrow, by our tests, and can be under half the real one."]}, "run_times": {"this_property": ["The learned potential PET-OMat, relaxations of a supercell with a vacancy (63 atoms, 6 defect positions): 65 s on 16 vCPUs (Intel Xeon).", "r²SCAN relaxation in a fixed cell, 25 runs (8 k-points): from 26 s (63 atoms, 8 steps) to 3.9 min (63 atoms, spin-polarised, 14 steps) on 16 vCPUs, summing to 21 min.", "r²SCAN single point, 45 runs: from 8 s (32 atoms, 16 k-points) to 3.2 min (63 atoms, 36 k-points, spin-polarised) on 16 vCPUs, summing to 41 min.", "Together these used 17 vCPU-hours.", "Its runs, timed or not, include those on the perfect crystal, but not any shared ones behind its element's energy."]}}